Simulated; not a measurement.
{"material": "amorphous SiO₂/largely crystalline HfO₂ with an oxide layer of 50% Ba and 50% Y, at 3.6×10¹⁴ cations/cm²", "family": "thinner and thicker dipole layers between amorphous silica and largely crystalline hafnia", "design": {"dopant": "Y", "codopant": "Ba", "share": 50, "cations": 4}, "added_cations_1e14_per_cm2": {"Ba": 1.81, "Y": 1.81}, "method": "Learned potentials made this structure. NEP89 quenched the two films, and PET-MAD relaxed them, and then, with every mass set to 25 u, melted the middle of the stack at 5000 K, held it at 3200 K for 4.5 ps, cooled it to 1400 K in 9 ps and then to 100 K, and relaxed it. r²SCAN at 500 eV (PAW, Γ point, dipole correction) then relaxed it for up to 12 steps, towards 0.12 eV/Å. Atoms tagged 0 stayed where the potentials put them, and those tagged 2 moved as one body. The undoped stacks' and crystalline oxides' values were calculated beforehand in the DFT code, with the same PAW files. A threshold shift is the vacuum step of a blank, which is the same stack with a layer of HfO₂, less this stack's. The blank's layer has as many cations as this one. What HSE06 adds to the blank is taken from a blank with eight. No cell was tested for whether bonds still join the silica to the hafnia.", "check_against_measurements": "At this dose the method failed its check. With La, Al and Y, mean shifts from the blank were 0.165 V off, where predicting no shift gives 0.166, though the three came out in the measured order. From the stack with no layer, which wasn't the check's zero, they were 0.05 V off. The measured values were interpolated or scaled from other doses, and the other elements and quantities are unchecked at this one. No measured shift was compared for Ba. Measured with Y alone, in other stacks: −0.14 V for 0.1 nm of its oxide, and −0.22 V for 0.7 nm (Zheng et al., IEEE Transactions on Electron Devices, 2022).", "limits": "There is no silicon channel, gate metal or fixed charge, and the layer was put at the interface by hand. The potentials have no explicit long-range electrostatics. PET-MAD's energies favour large dipoles more than r²SCAN's do, so it probably exaggerates differences between layers. The slab's free faces can set its gap. The melt's height is fixed by an assumed volume for each oxide, which the added thickness mostly repeats.", "note": "This is one small glass. Its step scatters from glass to glass by 0.6 to 1.2 V, depending on the layer, so only the mean of many is a prediction. A state's shares are as the DFT code divides it among the atoms, and another division would give other shares.", "zero_of_the_shifts": "The blank only adds HfO₂ to HfO₂, which should shift nothing, yet its vacuum step lies 0.21 ± 0.05 V from that of the stack with no layer, for an unknown cause. So the zero of these shifts is unsure by about that much, and those from the blank were mostly more negative than the measured ones.", "threshold_shift_of_all_cells_V": {"mean": -0.535, "standard_error": 0.074, "cells": 128, "mean_from_the_stack_with_no_layer": -0.322}, "r2SCAN": {"vacuum_step_hafnia_less_silica_eV": -0.874, "slab_gap_eV": 4.261, "highest_filled_state_shares": {"O": 0.93, "Si": 0.01, "Hf": 0.04, "Ba": 0.02, "Y": 0.01}, "lowest_empty_state_shares": {"O": 0.53, "Si": 0.32, "Hf": 0.13, "Ba": 0.01, "Y": 0.01}, "threshold_shift_V": -0.794, "largest_force_left_eV_per_angstrom": 0.052, "dopants": {"Ba": {"effective_coordination_number": 6.31, "oxygen_bond_angstrom": 2.812, "share_of_its_oxygens_on_Si": 0.47, "share_of_its_oxygens_on_Hf": 0.6}, "Y": {"effective_coordination_number": 4.58, "oxygen_bond_angstrom": 2.222, "share_of_its_oxygens_on_Si": 0.44, "share_of_its_oxygens_on_Hf": 0.56}}, "Si_O_Si_bridges": 44, "oxygens_on_one_Si": 7, "O_O_bonds": 0}, "structure_from_the_learned_potentials": {"cell_angstrom": [10.5, 10.5, 28.0], "elements": "O O O Si O O Si O O Si Si Si O O Si Si O Si O Si O Si Si Si O O Si O Si O O O Si Si O O Si O O Si O O Si O O O O O O O O O O Si O Si Si O O Si O O O O O O O O Si O O O O O O O Hf Hf Hf Hf Hf Hf O Hf O Hf O O O O Hf O Hf O O O Hf O O Hf O O O O O O Hf Hf O O O O Hf Hf O O O O O O O O O O Hf O O O O O Hf Hf Hf Hf O Hf O Hf O O O O O Hf Ba O Ba Y O O O Y O", "tags": "100100001000001110111101111100100010100001000010111100110001100001110101211222212111111212221122221122111111212121212111212221212211222212121221111111111", "positions_angstrom": [[0.637, 9.997, 13.17], [1.394, 6.51, 7.544], [8.62, 4.161, 5.286], [0.849, 6.627, 11.055], [8.257, 10.079, 8.826], [5.277, 7.773, 5.758], [3.845, 8.242, 6.326], [9.301, 0.424, 6.724], [4.976, 8.315, 10.3], [4.896, 7.31, 9.036], [1.675, 0.043, 8.912], [8.517, 4.153, 8.414], [9.757, 8.275, 7.457], [2.667, 0.768, 7.875], [8.238, 9.697, 10.399], [3.888, 2.318, 11.503], [3.496, 3.931, 10.979], [6.628, 7.547, 6.612], [4.609, 5.77, 9.398], [0.579, 9.737, 11.551], [2.818, 4.999, 13.601], [7.945, 7.641, 12.28], [4.367, 3.67, 6.329], [5.623, 9.102, 11.604], [9.623, 10.27, 11.038], [0.025, 5.372, 11.652], [8.958, 4.816, 11.6], [0.742, 8.112, 11.691], [2.022, 5.938, 6.161], [6.277, 7.185, 8.179], [8.3, 8.104, 10.741], [3.202, 4.806, 6.194], [3.911, 0.792, 6.864], [8.727, 9.536, 7.375], [4.133, 1.706, 9.993], [3.847, 7.892, 7.93], [10.029, 9.195, 14.186], [3.892, 2.138, 5.906], [4.679, 3.568, 7.918], [0.535, 7.675, 8.264], [0.061, 2.708, 6.455], [5.238, 2.45, 12.354], [7.195, 4.681, 5.956], [7.486, 8.92, 6.544], [1.434, 8.998, 8.508], [0.747, 5.16, 5.444], [8.778, 8.589, 13.314], [3.81, 9.864, 6.083], [0.194, 6.888, 9.609], [6.793, 10.152, 11.032], [6.387, 7.991, 12.527], [2.776, 1.814, 12.504], [7.202, 4.192, 7.494], [10.064, 4.243, 6.106], [8.138, 6.054, 12.317], [5.022, 4.65, 10.469], [5.148, 2.332, 8.847], [7.341, 6.294, 5.895], [0.371, 0.977, 8.71], [3.345, 5.249, 12.158], [1.725, 10.387, 10.569], [2.702, 7.331, 5.572], [9.688, 4.899, 7.557], [8.979, 2.593, 8.531], [5.714, 4.137, 5.478], [4.99, 5.479, 11.894], [2.436, 6.282, 11.266], [8.504, 4.686, 9.982], [9.943, 1.676, 7.579], [5.95, 3.432, 9.904], [5.21, 1.019, 7.86], [4.572, 9.784, 12.599], [9.98, 0.903, 22.714], [9.113, 7.121, 17.444], [9.99, 1.811, 18.832], [1.231, 3.296, 20.698], [2.984, 4.713, 21.179], [1.231, 2.051, 22.286], [8.237, 7.295, 22.289], [10.376, 6.259, 16.193], [6.483, 4.714, 21.179], [8.371, 3.057, 18.597], [8.12, 10.063, 17.235], [8.168, 8.558, 18.562], [3.073, 7.276, 19.018], [2.94, 0.671, 17.122], [6.605, 4.501, 18.901], [8.242, 8.545, 20.706], [7.092, 5.003, 15.777], [1.233, 5.824, 20.899], [9.984, 9.96, 21.192], [1.234, 8.545, 20.706], [1.127, 3.216, 18.481], [9.813, 4.703, 15.162], [9.987, 8.592, 22.668], [2.982, 8.594, 22.662], [8.232, 2.048, 22.284], [2.98, 3.346, 22.654], [6.422, 9.715, 19.106], [6.4, 0.727, 16.957], [9.981, 3.344, 22.659], [4.732, 0.575, 20.895], [10.041, 9.48, 18.978], [1.137, 1.933, 16.812], [4.823, 9.835, 16.974], [2.893, 4.492, 19.117], [4.806, 8.477, 18.512], [2.961, 5.847, 17.613], [4.734, 5.828, 20.891], [1.316, 4.742, 17.02], [6.48, 3.345, 22.65], [4.525, 4.52, 17.198], [2.98, 9.962, 21.188], [4.675, 3.038, 18.56], [2.987, 6.151, 22.707], [6.54, 1.986, 18.562], [8.234, 0.572, 20.9], [9.904, 4.393, 18.994], [8.604, 2.278, 16.713], [6.568, 1.384, 15.095], [2.982, 0.905, 22.71], [8.783, 3.572, 12.588], [1.23, 0.573, 20.901], [4.73, 3.301, 20.695], [6.482, 9.962, 21.187], [3.02, 0.478, 15.132], [6.484, 6.151, 22.706], [1.56, 7.251, 16.996], [8.238, 3.296, 20.698], [8.235, 5.824, 20.895], [10.002, 0.554, 17.126], [6.164, 5.699, 17.278], [4.731, 2.051, 22.28], [4.735, 7.298, 22.285], [9.983, 6.15, 22.711], [9.984, 4.711, 21.183], [9.745, 10.4, 15.204], [1.234, 7.296, 22.29], [6.547, 7.301, 18.478], [6.485, 8.593, 22.659], [3.036, 9.802, 18.943], [4.733, 8.55, 20.703], [6.48, 0.905, 22.708], [1.436, 8.564, 18.576], [2.832, 8.48, 14.494], [2.879, 2.038, 18.717], [1.246, 2.946, 14.275], [8.042, 3.431, 14.744], [1.254, 9.896, 17.088], [4.615, 1.877, 16.9], [4.554, 7.036, 16.895], [4.728, 1.061, 13.9], [0.19, 7.836, 14.836]]}, "structure_after_r2SCAN": {"cell_angstrom": [10.5, 10.5, 28.0], "elements": "O O O Si O O Si O O Si Si Si O O Si Si O Si O Si O Si Si Si O O Si O Si O O O Si Si O O Si O O Si O O Si O O O O O O O O O O Si O Si Si O O Si O O O O O O O O Si O O O O O O O Hf Hf Hf Hf Hf Hf O Hf O Hf O O O O Hf O Hf O O O Hf O O Hf O O O O O O Hf Hf O O O O Hf Hf O O O O O O O O O O Hf O O O O O Hf Hf Hf Hf O Hf O Hf O O O O O Hf Ba O Ba Y O O O Y O", "tags": "100100001000001110111101111100100010100001000010111100110001100001110101211222212111111212221122221122111111212121212111212221212211222212121221111111111", "positions_angstrom": [[0.621, 9.989, 13.088], [1.394, 6.51, 7.544], [8.62, 4.161, 5.286], [0.863, 6.603, 11.025], [8.257, 10.079, 8.826], [5.277, 7.773, 5.758], [3.845, 8.242, 6.326], [9.301, 0.424, 6.724], [4.945, 8.333, 10.278], [4.896, 7.31, 9.036], [1.675, 0.043, 8.912], [8.517, 4.153, 8.414], [9.757, 8.275, 7.457], [2.667, 0.768, 7.875], [8.229, 9.648, 10.378], [3.851, 2.321, 11.456], [3.482, 3.926, 10.906], [6.628, 7.547, 6.612], [4.624, 5.768, 9.388], [0.6, 9.708, 11.492], [2.774, 4.956, 13.54], [7.895, 7.579, 12.181], [4.367, 3.67, 6.329], [5.612, 9.092, 11.584], [9.64, 10.193, 10.969], [0.034, 5.352, 11.623], [8.97, 4.79, 11.535], [0.799, 8.09, 11.655], [2.022, 5.938, 6.161], [6.277, 7.185, 8.179], [8.248, 8.038, 10.642], [3.202, 4.806, 6.194], [3.911, 0.792, 6.864], [8.727, 9.536, 7.375], [4.136, 1.692, 9.97], [3.847, 7.892, 7.93], [9.96, 9.183, 14.024], [3.892, 2.138, 5.906], [4.679, 3.568, 7.918], [0.535, 7.675, 8.264], [0.061, 2.708, 6.455], [5.173, 2.481, 12.344], [7.195, 4.681, 5.956], [7.486, 8.92, 6.544], [1.434, 8.998, 8.508], [0.747, 5.16, 5.444], [8.706, 8.594, 13.155], [3.81, 9.864, 6.083], [0.181, 6.877, 9.597], [6.806, 10.12, 11.038], [6.339, 7.913, 12.449], [2.695, 1.813, 12.382], [7.202, 4.192, 7.494], [10.064, 4.243, 6.106], [8.126, 5.999, 12.267], [5.024, 4.631, 10.443], [5.148, 2.332, 8.847], [7.341, 6.294, 5.895], [0.371, 0.977, 8.71], [3.336, 5.213, 12.113], [1.754, 10.382, 10.551], [2.702, 7.331, 5.572], [9.688, 4.899, 7.557], [8.979, 2.593, 8.531], [5.714, 4.137, 5.478], [4.982, 5.435, 11.877], [2.448, 6.258, 11.218], [8.486, 4.73, 9.94], [9.943, 1.676, 7.579], [5.964, 3.414, 9.894], [5.21, 1.019, 7.86], [4.564, 9.784, 12.566], [9.875, 0.88, 22.344], [9.012, 7.058, 17.138], [9.869, 1.801, 18.563], [1.126, 3.273, 20.328], [2.879, 4.69, 20.81], [1.126, 2.028, 21.916], [8.132, 7.272, 21.919], [10.267, 6.171, 15.893], [6.378, 4.692, 20.809], [8.281, 3.068, 18.233], [8.033, 9.994, 16.921], [8.064, 8.485, 18.218], [2.981, 7.213, 18.656], [2.799, 0.623, 16.853], [6.47, 4.48, 18.545], [8.137, 8.522, 20.337], [7.02, 4.861, 15.514], [1.128, 5.801, 20.529], [9.879, 9.937, 20.822], [1.13, 8.522, 20.336], [1.029, 3.18, 18.156], [9.684, 4.657, 14.849], [9.882, 8.569, 22.299], [2.877, 8.571, 22.292], [8.127, 2.026, 21.914], [2.876, 3.323, 22.284], [6.288, 9.695, 18.712], [6.287, 0.589, 16.749], [9.876, 3.322, 22.29], [4.627, 0.552, 20.525], [9.936, 9.455, 18.627], [1.041, 1.856, 16.559], [4.692, 9.736, 16.595], [2.798, 4.457, 18.749], [4.681, 8.405, 18.146], [2.858, 5.78, 17.238], [4.629, 5.805, 20.521], [1.225, 4.651, 16.65], [6.375, 3.322, 22.28], [4.417, 4.441, 16.808], [2.876, 9.939, 20.818], [4.586, 2.998, 18.201], [2.882, 6.128, 22.338], [6.459, 1.966, 18.223], [8.13, 0.549, 20.53], [9.811, 4.402, 18.616], [8.627, 2.261, 16.407], [6.555, 1.292, 14.912], [2.877, 0.882, 22.34], [8.802, 3.466, 12.397], [1.125, 0.55, 20.531], [4.625, 3.279, 20.326], [6.377, 9.94, 20.818], [2.835, 0.45, 14.882], [6.379, 6.129, 22.337], [1.444, 7.168, 16.682], [8.133, 3.273, 20.328], [8.13, 5.802, 20.526], [9.902, 0.504, 16.884], [6.029, 5.644, 16.91], [4.626, 2.028, 21.91], [4.63, 7.275, 21.916], [9.878, 6.127, 22.342], [9.879, 4.688, 20.814], [9.614, 10.419, 14.968], [1.129, 7.274, 21.92], [6.424, 7.264, 18.094], [6.38, 8.571, 22.29], [2.925, 9.744, 18.596], [4.628, 8.527, 20.334], [6.375, 0.882, 22.338], [1.323, 8.49, 18.228], [2.774, 8.444, 14.322], [2.798, 2.009, 18.41], [1.084, 2.88, 14.049], [7.942, 3.273, 14.473], [1.149, 9.813, 16.757], [4.516, 1.781, 16.568], [4.423, 6.98, 16.506], [4.634, 1.077, 13.881], [0.093, 7.804, 14.621]]}, "run_times": ["melt and quench of 2 cells with the learned potential PET-MAD, 64 runs (153 atoms): 1,870 to 5,090 s each on 4 vCPUs (AMD EPYC, Intel Xeon).", "r²SCAN relaxation, 128 runs (153 atoms): 103 to 1,250 s each on 16 vCPUs (AMD EPYC, Intel Xeon).", "HSE06 single point, 4 runs (153 atoms): 381 to 768 s each on 16 vCPUs (AMD EPYC, Intel Xeon)."]}